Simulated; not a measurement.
{"formula": "Zr3NbO", "space_group": "Pm-3m", "property": "Bader charges", "method": {"name": "r²SCAN, with Bader's analysis of the density", "program": "our DFT code", "known_error": "In our tests on over 100 crystals, our DFT code's and VASP's mean charges of an element differed by 0.01 e in the median, and by about 0.3 e at most, in perchlorates, where our DFT code's match a calculation with all the electrons."}, "notes": ["A Bader charge is not an oxidation state: in a salt it's usually smaller, and in an alloy it also counts how the atoms share the space.", "Our own script averages the atoms' charges, and gives any maximum of the density on a bond between two like atoms of a non-metal or metalloid to those atoms.", "Electrons between the atoms, as in an electride, count as an atom's unless the density has a maximum there."], "values": {"mean_charges_e": {"Zr": 0.93, "Nb": -1.24, "O": -1.55}, "mean_basin_volumes_Å3": {"Zr": 17.4, "Nb": 28.2, "O": 10.1}}, "structure": {"cell": {"a": 4.487}, "sites": [["Zr", "3c", 0, 0.5, 0.5], ["Nb", "1a", 0, 0, 0], ["O", "1b", 0.5, 0.5, 0.5]], "relaxed_in": "r²SCAN", "starting_structure": "a calculated one from the Alexandria database"}, "ground_state": {"method": "r²SCAN", "program": "our DFT code", "energy_above_hull_meV_per_atom": 96, "magnetic_order": "none"}, "run_times": {"this_property": ["Our DFT code, r²SCAN single point with Bader charges (5 atoms, 11×11×11 k-mesh): 13 s on 4 vCPUs (AMD EPYC)."]}}